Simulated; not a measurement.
{"formula": "Zn2GaAsO6", "space_group": "C2/c", "property": "band gap", "method": {"name": "HSE06, without phonons or spin–orbit coupling, but for the values that name the coupling", "program": "dft", "known_error": "In our tests on 31 oxides and halides of Zn, Cd, Ga, In, Ge, Sn or Sb, HSE06's gap was nearly always narrower than the measured one, by 0.55 eV on average."}, "notes": ["HSE06's band edges were sought on its k-mesh, at points where the ground state's bands lie at or near their edges, and where its own levels pointed to a narrower gap. So a place that symmetry doesn't fix is usually taken from those bands, and is only rough.", "Coordinates of k are in the reciprocal axes of the conventional cell."], "values": {"band_gap_eV": 3.92, "gap_type": "indirect", "valence_top_at": "near k = (0.97, 0, −0.24)", "conduction_bottom_at": "Γ", "least_direct_gap_eV": 3.96, "least_direct_gap_at": "Γ", "band_gap_with_spin_orbit_eV": 3.92}, "structure": {"cell": {"a": 9.515, "b": 8.683, "c": 5.108, "beta": 97.12}, "sites": [["Zn", "8f", 0.1846, 0.0968, 0.293], ["Ga", "4e", 0, 0.4123, 0.25], ["As", "4e", 0, 0.7642, 0.25], ["O", "8f", 0.102, 0.2611, 0.0728], ["O", "8f", 0.1066, 0.4097, 0.6214], ["O", "8f", 0.123, 0.1034, 0.6436]], "relaxed_in": "r²SCAN", "starting_structure": "a calculated one from the Alexandria database"}, "ground_state": {"method": "r²SCAN", "program": "dft", "energy_above_hull_meV_per_atom": 37, "band_gap_eV": 2.67, "magnetic_order": "none"}, "notes_on_the_results": {"notes": ["Spin–orbit coupling doesn't change the gap in r²SCAN on this structure, and so is taken not to change HSE06's."]}, "run_times": {"this_property": ["HSE06 single point with band energies (20 atoms, 54 k-points, bands at 7 k-points): 40 s on 16 vCPUs (AMD EPYC).", "r²SCAN+SOC single point with band energies (20 atoms, 48 k-points, with a search for the band edges over many further k-points): 17 s on 16 vCPUs (AMD EPYC).", "Together these used 15 vCPU-minutes.", "Of these, the runs added for a study of the band edges with spin–orbit coupling (methods run: r²SCAN+SOC) used 4.5 vCPU-minutes.", "A calculation may also rest on runs that weren't added for it."]}}